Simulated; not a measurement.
{"formula": "AuTeO4", "space_group": "Cmmm", "property": "optical response and colour of a metal", "method": {"name": "r²SCAN+rVV10", "program": "dft", "known_error": "In our tests on 21 metals, its reflectance near 633 nm missed the measured one by 4 percentage points in the median, but by 19 to 28 in copper, TiN and AuAl₂, and in an earlier test by 38 in VN."}, "notes": ["The spectrum is that of independent particles, without local fields or spin–orbit coupling. The free electrons' damping isn't calculated, but taken as 0.1 eV. The transitions between bands are smeared by 0.1 eV, and their lifetimes, which would smooth peaks and dips, are left out.", "A reflectance is a flat surface's at normal incidence, and the colour is that of its mirror reflection in daylight. They and ε are means over polarisations. The film is free-standing and has that mean ε, and the sunlight is AM1.5G. The sphere is far smaller than the wavelength, and a value for a range is a mean over photon energy. The dip is the lowest clear local minimum from 390 to 750 nm, and its place is only rough.", "Local fields would change ε most for light polarised perpendicular to its layers.", "The lowest plasmon is taken as the first energy at which ε₁ rises through zero with an ε₂ under 2, or under 5 if that zero is sharp. The strongest peak of energy loss can lie far higher."], "values": {"unscreened_plasma_energy_of_free_electrons_eV": 2.57, "least_unscreened_plasma_energy_over_polarisations_eV": 1.56, "polarisation_of_plasmon_and_onset": "along c", "lowest_plasmon_eV": 1.02, "interband_onset_eV": 0.98, "width_of_clear_window_above_plasmon_eV": 0.0, "reflectance_percent": {"450 nm": 16, "550 nm": 18, "633 nm": 21, "650 nm": 22}, "permittivity_at_633_nm": {"ε1": 4.2, "ε2": 5.3}, "dip_in_reflectance": {"wavelength_nm": 480, "reflectance_percent": 13}, "interband_ε2": {"0.5 eV": 0.0, "0.75 eV": 0.0, "1 eV": 0.77, "1.25 eV": 3.3, "1.5 eV": 1.1, "2 eV": 5.1, "3 eV": 3.3, "5 eV": 2.2}, "colour_CIELAB": {"L*": 49, "a*": 8, "b*": 5, "C*": 10}, "sunlight_absorbed_by_an_opaque_piece_percent": 76, "daylight_through_a_10_nm_film_percent": 69, "width_of_hyperbolic_range_eV": 0.22, "absorption_of_a_small_sphere_in_water_um2_per_um3": {"400 to 700 nm": 11, "700 to 1350 nm": 9.3}, "mean_interband_ε2_from_800_to_2500_nm": 1.2}, "structure": {"cell": {"a": 6.581, "b": 8.153, "c": 3.148}, "sites": [["Au", "2a", 0, 0, 0], ["Te", "2c", 0.5, 0, 0.5], ["O", "4h", 0.2014, 0, 0.5], ["O", "4i", 0, 0.3441, 0]], "relaxed_in": "r²SCAN+rVV10", "starting_structure": "a guess, made by putting other elements into another crystal's structure, and relaxing or resizing it with learned potentials"}, "ground_state": {"method": "r²SCAN+rVV10", "program": "dft", "energy_above_hull_meV_per_atom": 189, "magnetic_order": "none"}, "notes_on_the_results": {"notes": ["The free electrons' plasma energy is 2.57 eV (2.4 along a, 1.6 along b and 3.4 along c). The plasmon is given for light polarised along c, where the crystal conducts best. With the transitions between bands, the lowest plasmon lies at 1.02 eV, where that polarisation's ε₁ rises through zero and ε₂, with the free electrons' part, is 2.9. With such a loss a zero counts only if its width is under a fifth of its energy, and this one's width is 0.16 eV, which depends on the assumed damping. By axis, the lowest plasmons are: 0.77 eV along a, 0.70 eV along b and 1.02 eV along c.", "Up to 8 eV, the mean ε₂ of the transitions between bands has 5 peaks, of which the lowest in energy and the most prominent are 3.7 at 1.2 eV, 5.2 at 2.0 eV, 3.3 at 3.0 eV and 5.6 at 6.7 eV. For light polarised along c, the ε₂ of the transitions between bands first reaches 1 at 0.98 eV. It is over 1 at the plasmon, so no clear window, in which it would stay under 1, opens there.", "At 633 nm, by axis, ε is 7.6 + 10i along a, 3.0 + 4.2i along b and 1.9 + 1.4i along c. Depending on the polarisation, it reflects 37% along a, 21% along b and 7% along c, a contrast of 30 points.", "Between 0.5 and 5 eV, a small sphere of it in water absorbs with its most prominent peak at 0.93 eV, where its cross-section for each volume is 19 μm² per μm³ and ε is −3.7 + 1.8i for the polarisation that absorbs most. The sphere's plasmon needs ε₁ near −3.5 and a small ε₂.", "From 0.75 eV to 0.97 eV the crystal is hyperbolic: ε₁ is negative for one polarisation and positive for another, and in both larger in size than ε₂. The loss matters least at 0.85 eV, where ε is 1.9 + 1.0i along a, 1.6 + 0.39i along b and −7.3 + 2.0i along c. Its lower end is set by the positive ε₁, and just beyond it ε is 0.46 + 0.59i along b. Its upper end is set by the negative ε₁, and just beyond it ε is −1.6 + 2.2i along c.", "The remaining notes are on the crystal's structure and ground state.", "Another structure of this formula, one built by analogy with a form of CuTeO₄, in space group P2_1/c, lies 91 meV per atom below the crystal."]}, "run_times": {"this_property": ["r²SCAN+rVV10 single point with independent-particle optics (6 atoms, 686 k-points, 57 bands, k·p interpolation between the k-points): 60 s on 4 vCPUs (Intel Xeon)."]}}